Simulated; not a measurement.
{"formula": "Mg4NiRh5", "space_group": "P4/mmm", "property": "Bader charges", "method": {"name": "r²SCAN, with Bader's analysis of the density", "program": "our DFT code", "known_error": "In our tests on over 100 crystals, our DFT code's and VASP's mean charges of an element differed by 0.01 e in the median, and by about 0.3 e at most, in perchlorates, where our DFT code's match a calculation with all the electrons."}, "notes": ["Sites are numbered by element in the order of the structure's list, and are given only where an element's atoms differ by 0.05 e or more.", "A Bader charge is not an oxidation state: in a salt it's usually smaller, and in an alloy it also counts how the atoms share the space.", "Our own script averages the atoms' charges, and gives any maximum of the density on a bond between two like atoms of a non-metal or metalloid to those atoms.", "Electrons between the atoms, as in an electride, count as an atom's unless the density has a maximum there.", "The remaining notes are on the crystal's structure and ground state.", "r²SCAN can give a metal moments that are too large, or that the real one lacks, and can choose the wrong order."], "caution": "The crystal's structure or ground state is in some doubt; see the notes after the results.", "structure": {"cell": {"a": 3.062, "c": 15.259}, "sites": [["Mg", "2g", 0, 0, 0.1945], ["Mg", "2g", 0, 0, 0.398], ["Ni", "1a", 0, 0, 0], ["Rh", "1d", 0.5, 0.5, 0.5], ["Rh", "2h", 0.5, 0.5, 0.0891], ["Rh", "2h", 0.5, 0.5, 0.2954]], "relaxed_in": "r²SCAN", "starting_structure": "a calculated one from the Alexandria database"}, "values": {"mean_charges_e": {"Mg": 1.58, "Ni": 0.24, "Rh": -1.31}, "charges_of_unlike_sites_e": {"Rh1": -1.59, "Rh2": -0.88, "Rh3": -1.61}, "mean_basin_volumes_Å3": {"Mg": 5.1, "Ni": 10.9, "Rh": 22.4}}, "ground_state": {"method": "r²SCAN", "program": "our DFT code", "energy_above_hull_meV_per_atom": 32, "magnetic_order": "ferromagnetic", "kind_of_order_is_decided_in_this_method": false}, "notes_on_the_results": {"notes": ["The remaining notes are on the crystal's structure and ground state.", "The magnetic order is undecided, since the lowest states are too close to rank with confidence."]}, "run_times": {"this_property": ["Our DFT code, r²SCAN single point with Bader charges (10 atoms, 676 k-points, spin-polarised): 31 s on 16 vCPUs (AMD EPYC)."]}}